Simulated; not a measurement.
{"formula": "Pd4Cu3Sb2", "space_group": "C2/m", "property": "Mössbauer parameters", "of": {"nucleus": "121Sb"}, "method": {"name": "r²SCAN", "program": "dft", "known_error": "In our tests its isomer shifts missed 16 measured ones by 0.5 mm/s on average, and its quadrupole couplings missed 83 measured ones of various elements, three of them Sb's, by 10% in the median."}, "notes": ["The parameters are for atoms at rest. Velocities are for the γ ray of 37.13 keV. The coupling is eQVzz, for the ground level's tabulated quadrupole moment Q of −543 mb (Stone, IAEA, INDC(NDS)-0833, 2021).", "The isomer shift is against InSb, from the density at the nucleus by a straight line that is fitted to the measured shifts of 16 sites. In our tests that line put InSb itself at +0.47 mm/s, and not at zero. How well it ranks similar crystals hasn't been tested.", "Spin–orbit coupling is left out, which can move the gradients at and beside Sb. In our tests it moved some heavy elements' by next to nothing, and Bi's in Bi₂Se₃ by over half."], "values": {"sites": {"Sb": {"isomer_shift_mm_per_s": 1.24, "quadrupole_coupling_mm_per_s": 2.32, "Vzz_1e21_V_per_m2": -5.3, "asymmetry": 0.44, "Vzz_axis": "at 49° to its shortest bond (to Cu)"}}}, "structure": {"cell": {"a": 8.526, "b": 4.031, "c": 8.279, "beta": 105.85}, "sites": [["Pd", "4i", 0.015, 0, 0.3331], ["Pd", "4i", 0.3436, 0, 0.1025], ["Cu", "2a", 0, 0, 0], ["Cu", "4i", 0.347, 0, 0.4489], ["Sb", "4i", 0.3147, 0, 0.7642]], "relaxed_in": "r²SCAN", "starting_structure": "a calculated one from the Alexandria database"}, "ground_state": {"method": "r²SCAN", "program": "dft", "energy_above_hull_meV_per_atom": 64, "magnetic_order": "none"}, "notes_on_the_results": {"notes": ["By Löwdin's projections, Sb's valence shell holds 1.62 s and 3.54 p electrons, of which the p orbital along the axis of Vzz holds 1.19 electrons, and the two across it 1.17 each on average. These counts move charge from anions to cations, so they compare only between sites with like neighbours, and to about 0.03 electron. In our tests an imbalance of under 0.2 electron followed the gradient poorly. In a few test crystals an s electron was worth about −19 mm/s of shift, and a p electron +1."]}, "run_times": {"this_property": ["r²SCAN single point with electric field gradients, 2 runs (9 atoms): 32 s (1,512 k-points) and 37 s (2,800 k-points) on 16 vCPUs (AMD EPYC).", "r²SCAN single point (9 atoms, 675 k-points): 19 s on 16 vCPUs (AMD EPYC).", "Together these used 23 vCPU-minutes."]}}